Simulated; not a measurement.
{"formula": "Na4YPu3S8", "space_group": "R-3m", "property": "magnetic ground state among collinear orders", "method": {"name": "r²SCAN", "program": "dft", "known_error": "On compounds of Ce, Yb and the actinides in our tests, it told rightly whether a magnet has a net moment or is an antiferromagnet in 29 of 41, and gave moments to 30 of 43 that have no magnetic order."}, "notes": ["The moments are spins alone, and a site's is that within a sphere whose radius is about 0.4 of its atom's shortest bond.", "A label such as S1 counts that element's sites, in the structure's order.", "The values with spin–orbit coupling rest on a further run, with no atom moved and the spins started along c. All the others leave it out. A small change in an actinide's spin doesn't show that the coupling matters little.", "A partly filled 5f shell has several states in r²SCAN, and a calculation can end in one that is up to 0.1 eV per atom above the lowest, with another gap and another ranking of the magnetic orders.", "The moments on plutonium are the spins alone, without the orbital moment, which opposes the spin and is usually as large or larger. The real moments on plutonium, and their order, may be quite different, or they may vanish. With five 5f electrons plutonium's real moment is about 1 μB at most, and with six it is zero, so a larger spin here doesn't mean a larger real moment.", "r²SCAN puts the filled 5f levels of plutonium too high and the empty ones too low, so the real gap may be much wider than r²SCAN's.", "With spin–orbit coupling a gap in r²SCAN is usually too narrow, so it needn't be nearer the real one than the gap without."], "caution": "Some of these results are doubtful; see the notes after them.", "values": {"magnetic_order": "ferromagnetic", "kind_of_order_is_decided_in_this_method": false, "net_moment_μB_per_formula_unit": 15.0, "magnetisation_T": 0.46, "site_moments_μB": {"Pu": 4.74, "S1": -0.07, "S2": -0.04}, "with_spin_orbit": {"sizes_of_spin_moments_μB": {"Pu": 4.56}, "net_spin_moment_μB_per_formula_unit": 14.55}, "without_it_on_the_same_k_points": {"sizes_of_spin_moments_μB": {"Pu": 4.74}, "net_spin_moment_μB_per_formula_unit": 15.0}, "list_of_orders": [{"order": "parallel spins", "energy_meV_per_magnetic_atom": 0}, {"order": "spins opposed in none of the Pu–Pu pairs at 4.06 Å and all at 7.00 Å", "energy_meV_per_magnetic_atom": 0.3}, {"order": "spins opposed in 1/3 of the Pu–Pu pairs at 4.06 Å and 1/6 at 7.00 Å", "energy_meV_per_magnetic_atom": 13.1}, {"order": "spins opposed in 1/3 of the Pu–Pu pairs at 4.06 Å and 1/3 at 7.00 Å", "energy_meV_per_magnetic_atom": 13.1}]}, "structure": {"cell": {"a": 8.119, "c": 19.796}, "sites": [["Na", "3a", 0, 0, 0], ["Na", "9e", 0.5, 0, 0], ["Y", "3b", 0, 0, 0.5], ["Pu", "9d", 0.5, 0, 0.5], ["S", "6c", 0, 0, 0.2441], ["S", "18h", 0.1644, 0.8356, 0.5765]], "relaxed_in": "r²SCAN", "starting_structure": "a calculated one from the Alexandria database"}, "ground_state": {"method": "r²SCAN", "program": "dft", "energy_above_hull_meV_per_atom": 0}, "notes_on_the_results": {"notes": ["By their coarse meshes of k-points, the list's energies can be several meV off.", "The magnetic order is undecided, since the lowest states are too close to rank with confidence. One of them has opposed spins and no net moment, and the values are for another.", "This is the lowest state found from eight collinear starts. The list's distances and energies, per Pu, are from rougher runs with fewer k-points, on the structure relaxed from parallel spins. With the full k-points, and relaxed only where that promised a gain, the best other state lies 0.4 meV per Pu higher. The list leaves out further states, from +22 up."]}}